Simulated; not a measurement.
{"formula": "Sc5ZrIn2", "space_group": "Pbam", "property": "Bader charges", "method": {"name": "r²SCAN, with Bader's analysis of the density", "program": "our DFT code", "known_error": "In our tests on over 100 crystals, our DFT code's and VASP's mean charges of an element differed by 0.01 e in the median, and by about 0.3 e at most, in perchlorates, where our DFT code's match a calculation with all the electrons."}, "notes": ["A Bader charge is not an oxidation state: in a salt it's usually smaller, and in an alloy it also counts how the atoms share the space.", "Our own script averages the atoms' charges, and gives any maximum of the density on a bond between two like atoms of a non-metal or metalloid to those atoms.", "Electrons between the atoms, as in an electride, count as an atom's unless the density has a maximum there.", "The remaining notes are on the crystal's structure and ground state.", "r²SCAN can give a metal moments that are too large, or that the real one lacks, and can choose the wrong order."], "values": {"mean_charges_e": {"Sc": 0.99, "Zr": -0.47, "In": -2.24}, "mean_basin_volumes_Å3": {"Sc": 15.8, "Zr": 29.2, "In": 38.0}}, "structure": {"cell": {"a": 6.399, "b": 12.804, "c": 4.504}, "sites": [["Sc", "2a", 0, 0, 0], ["Sc", "4g", -0.0011, 0.2494, 0], ["Sc", "4h", 0.2475, 0.624, 0.5], ["Zr", "2c", 0, 0.5, 0], ["In", "4h", 0.2484, 0.8744, 0.5]], "relaxed_in": "r²SCAN", "starting_structure": "a calculated one from the Alexandria database"}, "ground_state": {"method": "r²SCAN", "program": "our DFT code", "energy_above_hull_meV_per_atom": 32, "magnetic_order": "ferromagnetic"}, "run_times": {"this_property": ["Our DFT code, r²SCAN single point with Bader charges (16 atoms, 240 k-points, spin-polarised): 72 s on 16 vCPUs (AMD EPYC)."]}}